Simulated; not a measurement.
{"formula": "C3H6LiO7P", "space_group": "P-1", "property": "orbital make-up of the electronic states", "method": {"name": "r²SCAN+rVV10, with Löwdin's projections of the states", "program": "our DFT code", "known_error": "In our tests on 61 crystals, our DFT code and VASP agreed within 0.05 eV on a centre and 1 point on a share nine times in ten, but another choice of orbitals often changes a share by 10 to 60% of itself, and typically moves a centre by 0.1 eV, or by 0.3 for an early metal's d and 0.7 for a metal's p."}, "notes": ["Our DFT code projects the states on free atoms' orbitals, made orthogonal by Löwdin's method, and our own script averages over energy, so counts and shares are approximate.", "A shell's centre is the mean energy of the middle 80% of its filled states, over all its element's atoms, and its marks are the means around their 10% and 90% points. Its count includes its share of the bonds, so a formally empty shell has one too.", "Energies are from the valence-band top, and states are counted down to −12 eV. A shell may have gaps between its marks, so its centre is a mean and needn't be a level. Weight in a distant band can pull a mark far out, and the centre too.", "The shares of the highest filled and the lowest empty state are means over any states that are degenerate with them. Those within 0.3 eV can differ, since a flatter band nearby can outweigh that state.", "The rest of the states lies in shells that aren't named, such as most elements' outer s, or in no orbital, as between the atoms. Most metals' empty p shells aren't projected on, so their neighbours' counts and shares take in part of that weight.", "The remaining notes are on the crystal's structure and ground state.", "The gap in r²SCAN+rVV10 is typically 20 to 30% too narrow, by our tests."], "caution": "Some of these results are doubtful; see the notes after them.", "structure": {"cell": {"a": 5.178, "b": 5.524, "c": 11.617, "alpha": 95.1, "beta": 90.42, "gamma": 94.99}, "sites": [["Li", "2i", 0.0142, 0.1772, 0.4304], ["H", "2i", 0.0054, 0.9025, 0.8929], ["H", "2i", 0.2663, 0.0656, 0.2077], ["H", "2i", 0.2588, 0.7154, 0.74], ["H", "2i", 0.4028, 0.071, 0.6802], ["H", "2i", 0.4428, 0.6988, 0.6339], ["H", "2i", 0.493, 0.2937, 0.0078], ["C", "2i", -0.0026, 0.2464, 0.8332], ["C", "2i", 0.0946, 0.9847, 0.1606], ["C", "2i", 0.228, 0.358, 0.9009], ["P", "2i", 0.2662, 0.6612, 0.3514], ["O", "2i", 0.103, 0.588, 0.2308], ["O", "2i", 0.1412, 0.8593, 0.4205], ["O", "2i", 0.2778, 0.4206, 0.4], ["O", "2i", 0.292, 0.5796, 0.9042], ["O", "2i", 0.298, 0.7871, 0.6679], ["O", "2i", 0.3496, 0.2056, 0.9563], ["O", "2i", 0.4544, 0.2511, 0.6873]], "relaxed_in": "r²SCAN+rVV10", "starting_structure": "a measured one from the Crystallography Open Database"}, "values": {"filled_shells": {"H 1s": {"electrons_per_atom": 0.5, "centre_eV": -6.6, "lower_mark_eV": -10.4, "upper_mark_eV": -3.6}, "C 2p": {"electrons_per_atom": 2.5, "centre_eV": -4.78, "lower_mark_eV": -9.5, "upper_mark_eV": -0.2}, "P 3p": {"electrons_per_atom": 1.1, "centre_eV": -5.49, "lower_mark_eV": -9.3, "upper_mark_eV": -2.4}, "O 2p": {"electrons_per_atom": 4.9, "centre_eV": -3.54, "lower_mark_eV": -8.0, "upper_mark_eV": -1.1}}, "shares_within_0.3_eV_of_the_valence_band_top_percent": {"C 2p": 59, "O 2p": 39, "the rest": 2}, "shares_within_0.3_eV_of_the_conduction_band_bottom_percent": {"C 2p": 69, "O 2p": 24, "H 1s": 1, "the rest": 6}, "shares_of_the_highest_filled_state_percent": {"C 2p": 59, "O 2p": 39, "the rest": 1}, "shares_of_the_lowest_empty_state_percent": {"C 2p": 66, "O 2p": 25, "H 1s": 1, "the rest": 7}}, "ground_state": {"method": "r²SCAN+rVV10", "program": "our DFT code", "energy_above_hull_meV_per_atom": 126, "magnetic_order": "none"}, "notes_on_the_results": {"notes": ["What a shell has below the lowest energy that is counted, as in the 2s bands of N, O and F, is left out, so its count can be short. That limit may run through a band here, so the marks and centres of H 1s may depend on it."]}, "run_times": {"this_property": ["Our DFT code, r²SCAN+rVV10 single point with density of states (36 atoms, 75 k-points, 550-point k-mesh for the density of states): 54 s on 16 vCPUs (AMD EPYC)."]}}